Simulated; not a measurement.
{"formula": "KBr", "space_group": "Fm-3m", "property": "the volume at which its energy is least, and the bulk modulus", "method": {"name": "AFQMC on the volume, starting from the crystal as relaxed in r²SCAN+rVV10", "program": "Our DFT code; VASP 6.6.1", "by_quantity": ["bulk modulus: AFQMC, under hydrostatic pressure; in a supercell of 8 atoms, carried to the infinite crystal by the RPA", "volume: AFQMC; in a supercell of 8 atoms, carried to the infinite crystal by the RPA"], "in_general": "Auxiliary-field quantum Monte Carlo (AFQMC), without a constraint, in a supercell of up to 168 electrons, carried to the infinite crystal by Hartree–Fock and the random-phase approximation (RPA). It takes three volumes, without vibrations. For twelve simple crystals its volumes lay 0.9% above the measurements in Goldzak et al. (2022) on average, and r²SCAN's 1.2%. Its bulk moduli missed by 2% (at most 8%), and r²SCAN's by 3%. Our DFT code does the random walk, with harder atomic datasets than a ground state's, at their own cutoff. VASP gives Hartree–Fock and the RPA. Our own scripts choose the supercells, extrapolate in the basis and the k-mesh, and add the parts.", "caveats": ["Our DFT code calculated the energy by auxiliary-field quantum Monte Carlo (AFQMC) at 31.64, 34.97 and 38.65 Å³ per atom, in a supercell of 8 atoms at one k-point, with a basis made from PBEsol's orbitals. VASP carried it to the infinite crystal by the random-phase approximation (RPA) on Hartree–Fock orbitals.", "The errors are judged from the walk's noise, and from our tests on other crystals against measurements and in larger supercells."]}, "notes": ["Our DFT code calculated the energy by auxiliary-field quantum Monte Carlo (AFQMC) at 31.64, 34.97 and 38.65 Å³ per atom, in a supercell of 8 atoms at one k-point, with a basis made from PBEsol's orbitals. VASP carried it to the infinite crystal by the random-phase approximation (RPA) on Hartree–Fock orbitals.", "The errors are judged from the walk's noise, and from our tests on other crystals against measurements and in larger supercells. The curve's shape is r²SCAN+rVV10's: the volume takes only its slope from AFQMC, and the bulk modulus its curvature too."], "values": {"volume_by_AFQMC_in_Å³_per_atom": 34.78, "correction_by_AFQMC_to_the_volume_in_%": -0.5, "bulk_modulus_by_AFQMC_in_GPa": 16}, "structure": {"cell": {"a": 6.54}, "sites": [["K", "4a", 0, 0, 0], ["Br", "4b", 0.5, 0.5, 0.5]], "relaxed_in": "r²SCAN+rVV10", "starting_structure": "a measured one from the Crystallography Open Database"}, "notes_on_the_results": {"notes": ["Volume by AFQMC: 34.78 ± 0.45 Å³ per atom, with the atoms at rest, which is 0.5% smaller than r²SCAN+rVV10's 34.97. That makes a = 6.528 ± 0.029 Å. The difference is no more than the error, so it doesn't settle which volume is the larger.", "Bulk modulus by AFQMC: 16 ± 2 GPa, at that volume. On the same path r²SCAN+rVV10 gives 18 GPa, at its own volume.", "From the smallest volume to the largest, AFQMC's energy changes by 0 meV per atom, and r²SCAN+rVV10's by −4. Of AFQMC's, Hartree–Fock gives −123, the RPA's correlation 102 and the walk 22.", "Found in the same way, and set against r²SCAN+rVV10's, the volume with Hartree–Fock alone is far over 5% larger, and with the RPA on Hartree–Fock orbitals it is about 2% larger."], "on_the_method": {"uncertainty_of_the_calculation": {"bulk modulus": "2.0 GPa", "volume": "0.45 Å³ per atom"}}}, "run_times": {"this_calculation": ["Our DFT code, PBEsol ground state (2 atoms, 4×4×4 k-mesh): 1 s on 4 vCPUs (Intel Xeon).", "Our DFT code, r²SCAN+rVV10 relaxation in a fixed cell, 3 runs (2 atoms, 8×8×8 k-mesh, 1 step): 3 s each on 4 vCPUs (Intel Xeon), summing to 9 s.", "Our DFT code, free-projection AFQMC energy with its PBEsol orbitals, 3 runs (8 atoms, 1 k-point, 56 correlated electrons, 182 orbitals): from 9.3 min (statistical error of 0.6 meV per atom) to 13 min (statistical error of 0.9 meV per atom) on 32 vCPUs (Intel Xeon), summing to 34 min."]}}